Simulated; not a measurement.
{"material": "amorphous SiO₂/largely crystalline HfO₂ with an oxide layer of 50% Tb and 50% Ti", "family": "dipole layers between amorphous silica and largely crystalline hafnia", "design": {"dopant": "Tb", "codopant": "Ti", "share": 50}, "added_cations_1e14_per_cm2": {"Tb": 3.63, "Ti": 3.63}, "method": "Learned potentials made this structure. NEP89 quenched the two films, and PET-MAD relaxed them, and then, with every mass set to 25 u, melted the middle of the stack at 5000 K, held it at 3200 K for 4.5 ps, cooled it to 1400 K in 9 ps and then to 100 K, and relaxed it. r²SCAN in our DFT code at 500 eV (PAW, Γ point, dipole correction) then relaxed it for up to 12 steps, towards 0.12 eV/Å. Atoms tagged 0 stayed where the potentials put them, and those tagged 2 moved as one body. The undoped stacks' and crystalline oxides' values were calculated beforehand in our DFT code, with the same PAW files. A threshold shift is the vacuum step of a blank, which is the same stack with a layer of HfO₂, less this stack's. The learned potential is poor for open 4f shells, so it melted Y in place of Tb, and only the DFT relaxation tells the two apart. There Tb is trivalent, with its 4f electrons held in the core, so their levels are left out of the gap.", "check_against_measurements": "This method missed its check: for six elements, differences between mean shifts were 0.32 V off, where 0.25 was allowed and predicting no change gives 0.44. That supports a large change's direction, and not its size. The other quantities are unchecked. No measured shift was compared for Tb. Measured with Ti alone, in other stacks: about +0.25 V for 1 nm of its oxide (Maeng et al., Applied Physics Letters 96, 082905, 2010).", "limits": "There is no silicon channel, gate metal or fixed charge, and the layer was put at the interface by hand. The potentials have no explicit long-range electrostatics. PET-MAD's energies favour large dipoles more than r²SCAN's do, so it probably exaggerates differences between layers. The slab's free faces can set its gap. The melt's height is fixed by an assumed volume for each oxide, which the added thickness mostly repeats.", "note": "This is one small glass. Its step scatters from glass to glass by 0.6 to 1.2 V, depending on the layer, so only the mean of many is a prediction. A state's shares are as our DFT code divides it among the atoms, and another division would give other shares.", "caution": "Some of these results are doubtful; see the notes after them.", "zero_of_the_shifts": "The blank only adds HfO₂ to HfO₂, which should shift nothing, yet its vacuum step lies 0.26 ± 0.05 V from that of the stack with no layer, for an unknown cause. So the zero of these shifts is unsure by about that much, and those from the blank were mostly more negative than the measured ones. This layer's mean shift is negative from the blank and positive from the stack with no layer, so the calculation doesn't show which way it moves a threshold.", "threshold_shift_of_all_cells_V": {"mean": -0.234, "standard_error": 0.068, "cells": 128, "mean_from_the_stack_with_no_layer": 0.031}, "r2SCAN": {"vacuum_step_hafnia_less_silica_eV": -1.293, "slab_gap_eV": 3.378, "highest_filled_state_shares": {"Si": 0.0, "O": 0.95, "Hf": 0.05, "Ti": 0.0, "Tb": 0.0}, "lowest_empty_state_shares": {"Si": 0.0, "O": 0.21, "Hf": 0.04, "Ti": 0.75, "Tb": 0.0}, "threshold_shift_V": -0.251, "largest_force_left_eV_per_angstrom": 0.118, "dopants": {"Tb": {"effective_coordination_number": 5.26, "oxygen_bond_angstrom": 2.258, "share_of_its_oxygens_on_Si": 0.32, "share_of_its_oxygens_on_Hf": 0.77}, "Ti": {"effective_coordination_number": 4.45, "oxygen_bond_angstrom": 1.893, "share_of_its_oxygens_on_Si": 0.17, "share_of_its_oxygens_on_Hf": 0.78}}, "Si_O_Si_bridges": 43, "oxygens_on_one_Si": 10, "O_O_bonds": 0}, "structure_from_the_learned_potentials": {"cell_angstrom": [10.5, 10.5, 29.0], "elements": "Si O Si Si Si O O O O Si O O Si O O O O O Si O O Si O O Si Si O Si O Si O O O O Si O O Si O Si O O O Si Si O Si Si Si O Si O O O Si O O O O O O O O Si O O O O O Si O O Hf O Hf O O O O O O Hf O O O Hf Hf O Hf O O Hf Hf Hf O O Hf O Hf O O Hf Hf Hf O Hf O O O Hf O O Hf Hf Hf O O O O O O Hf O O Hf O O O O O O O O O O Hf O O Hf Hf O O O O O O O O Ti O O Tb O Ti Tb Tb Ti O Ti O Tb O O O O O", "tags": "0000100111000100000111001101100111011011100001101100001110011011110010002212121222122121222221112111211221222211221221211221112222211111121111111111111111111111111111", "positions_angstrom": [[8.664, 9.329, 6.234], [10.185, 8.838, 6.173], [7.684, 6.596, 6.087], [7.259, 2.282, 8.513], [8.597, 8.569, 14.794], [2.057, 10.131, 6.155], [5.978, 1.662, 7.719], [1.883, 6.436, 11.465], [3.706, 7.974, 12.416], [2.684, 2.305, 9.138], [9.453, 3.037, 5.24], [3.985, 9.291, 7.63], [4.941, 5.082, 6.26], [9.941, 10.004, 9.86], [10.035, 4.465, 7.489], [1.264, 8.725, 8.219], [8.048, 9.364, 7.754], [1.68, 3.224, 8.286], [7.469, 8.053, 8.554], [3.437, 5.393, 19.662], [3.566, 7.516, 9.732], [0.445, 9.712, 13.772], [6.226, 5.941, 5.744], [8.746, 0.332, 5.624], [5.15, 4.363, 9.272], [2.748, 7.755, 11.117], [8.416, 2.32, 7.398], [8.912, 0.552, 10.608], [4.013, 3.165, 9.454], [5.539, 1.998, 6.174], [4.389, 0.881, 5.903], [9.903, 5.709, 12.13], [10.358, 7.391, 10.052], [8.001, 1.465, 9.665], [3.386, 0.126, 6.945], [1.902, 1.624, 10.402], [0.48, 4.851, 9.933], [2.026, 5.938, 6.108], [9.317, 9.57, 13.669], [6.644, 9.161, 11.023], [6.643, 3.655, 9.126], [6.88, 1.986, 5.251], [7.811, 8.13, 5.486], [4.512, 8.522, 8.932], [0.859, 4.606, 8.403], [7.704, 10.327, 11.445], [1.032, 1.492, 11.765], [1.22, 8.806, 6.597], [0.363, 6.108, 10.932], [5.051, 5.214, 10.622], [9.922, 4.499, 5.86], [8.8, 5.603, 5.465], [1.813, 5.718, 7.709], [5.887, 7.891, 8.413], [4.879, 8.548, 13.437], [9.918, 1.507, 11.473], [6.19, 8.504, 12.45], [4.932, 5.23, 7.864], [3.539, 5.602, 5.642], [1.768, 8.977, 10.727], [1.688, 2.456, 12.844], [0.9, 5.006, 5.344], [5.26, 9.482, 10.174], [0.538, 8.82, 9.668], [7.629, 8.162, 10.161], [0.762, 7.124, 18.172], [4.967, 3.49, 5.95], [1.839, 7.519, 5.855], [5.143, 7.313, 14.466], [8.409, 1.913, 5.827], [7.998, 6.759, 7.702], [3.024, 1.074, 8.188], [6.177, 5.306, 22.234], [7.289, 3.556, 21.943], [1.684, 1.686, 18.483], [10.01, 0.053, 21.746], [0.78, 5.281, 20.086], [7.62, 1.807, 23.757], [1.003, 8.197, 13.971], [4.811, 1.803, 23.709], [10.009, 3.549, 21.742], [3.513, 0.053, 23.332], [7.485, 1.492, 16.229], [2.041, 0.052, 21.94], [7.291, 0.058, 21.944], [4.018, 3.578, 16.222], [0.926, 1.803, 22.223], [0.303, 2.049, 16.953], [0.927, 8.803, 22.225], [2.369, 8.804, 23.755], [2.368, 1.806, 23.749], [8.765, 3.553, 23.33], [0.927, 5.302, 22.224], [6.966, 1.916, 18.244], [2.69, 3.447, 17.984], [8.682, 6.897, 18.056], [6.178, 8.807, 22.232], [4.579, 9.946, 14.176], [1.783, 8.924, 18.335], [5.862, 8.736, 20.153], [4.761, 0.056, 21.749], [4.839, 7.085, 19.668], [7.307, 5.537, 18.318], [8.764, 0.055, 23.332], [7.622, 5.304, 23.76], [1.95, 5.449, 18.292], [10.063, 1.804, 23.702], [4.812, 5.304, 23.708], [2.039, 7.053, 21.942], [6.175, 1.806, 22.233], [5.95, 1.894, 20.03], [2.837, 0.158, 17.985], [3.514, 7.052, 23.334], [3.511, 3.553, 23.332], [0.457, 3.786, 15.92], [10.008, 7.052, 21.742], [4.811, 8.803, 23.705], [2.257, 3.07, 15.371], [2.368, 5.303, 23.754], [8.496, 0.717, 18.751], [5.342, 3.281, 17.854], [8.767, 7.053, 23.333], [7.621, 8.809, 23.759], [0.406, 1.98, 20.007], [4.359, 3.51, 19.651], [8.126, 3.575, 18.457], [4.76, 7.054, 21.749], [10.063, 5.301, 23.699], [4.76, 3.553, 21.75], [2.04, 3.555, 21.937], [10.063, 8.798, 23.701], [1.046, 5.744, 15.794], [6.001, 5.285, 19.977], [8.721, 8.685, 19.856], [2.234, 8.344, 16.431], [5.936, 0.322, 15.742], [8.711, 5.508, 20.018], [7.289, 7.057, 21.949], [8.677, 5.269, 13.585], [9.811, 3.854, 19.655], [0.676, 8.813, 20.134], [5.688, 0.278, 17.664], [8.4, 7.06, 14.354], [3.371, 8.392, 19.34], [7.312, 9.376, 15.331], [9.728, 8.597, 16.013], [3.664, 5.604, 16.938], [3.246, 1.882, 19.894], [9.716, 7.088, 19.557], [1.232, 0.014, 12.576], [0.218, 4.372, 17.886], [9.494, 0.404, 16.547], [4.667, 4.749, 14.769], [0.858, 7.542, 15.717], [4.529, 10.462, 19.536], [5.115, 5.509, 12.727], [5.245, 6.242, 16.081], [0.8, 0.185, 15.036], [9.647, 10.159, 19.832], [6.731, 5.29, 16.322], [2.662, 1.197, 14.302], [0.292, 10.34, 18.254], [7.007, 4.774, 12.875], [5.729, 6.958, 17.839], [9.469, 3.856, 14.702], [4.584, 1.798, 15.372]]}, "structure_after_r2SCAN": {"cell_angstrom": [10.5, 10.5, 29.0], "elements": "Si O Si Si Si O O O O Si O O Si O O O O O Si O O Si O O Si Si O Si O Si O O O O Si O O Si O Si O O O Si Si O Si Si Si O Si O O O Si O O O O O O O O Si O O O O O Si O O Hf O Hf O O O O O O Hf O O O Hf Hf O Hf O O Hf Hf Hf O O Hf O Hf O O Hf Hf Hf O Hf O O O Hf O O Hf Hf Hf O O O O O O Hf O O Hf O O O O O O O O O O Hf O O Hf Hf O O O O O O O O Ti O O Tb O Ti Tb Tb Ti O Ti O Tb O O O O O", "tags": "0000100111000100000111001101100111011011100001101100001110011011110010002212121222122121222221112111211221222211221221211221112222211111121111111111111111111111111111", "positions_angstrom": [[8.664, 9.329, 6.234], [10.185, 8.838, 6.173], [7.684, 6.596, 6.087], [7.259, 2.282, 8.513], [8.652, 8.864, 14.738], [2.057, 10.131, 6.155], [5.978, 1.662, 7.719], [1.88, 6.528, 11.487], [3.661, 8.173, 12.427], [2.709, 2.324, 9.124], [9.453, 3.037, 5.24], [3.985, 9.291, 7.63], [4.941, 5.082, 6.26], [9.912, 10.026, 9.81], [10.035, 4.465, 7.489], [1.264, 8.725, 8.219], [8.048, 9.364, 7.754], [1.68, 3.224, 8.286], [7.469, 8.053, 8.554], [3.416, 5.785, 19.56], [3.551, 7.575, 9.776], [0.532, 9.902, 13.761], [6.226, 5.941, 5.744], [8.746, 0.332, 5.624], [5.165, 4.375, 9.269], [2.71, 7.869, 11.141], [8.416, 2.32, 7.398], [8.916, 0.567, 10.599], [4.041, 3.17, 9.44], [5.539, 1.998, 6.174], [4.389, 0.881, 5.903], [9.91, 5.835, 12.128], [10.355, 7.418, 10.02], [7.99, 1.474, 9.669], [3.386, 0.126, 6.945], [1.939, 1.673, 10.399], [0.505, 4.887, 9.939], [2.026, 5.938, 6.108], [9.418, 9.756, 13.564], [6.645, 9.196, 10.99], [6.657, 3.666, 9.114], [6.88, 1.986, 5.251], [7.811, 8.13, 5.486], [4.512, 8.522, 8.932], [0.859, 4.606, 8.403], [7.709, 10.342, 11.437], [1.038, 1.603, 11.733], [1.22, 8.806, 6.597], [0.38, 6.161, 10.92], [5.061, 5.257, 10.596], [9.922, 4.499, 5.86], [8.8, 5.603, 5.465], [1.813, 5.718, 7.709], [5.887, 7.891, 8.413], [4.85, 8.802, 13.405], [9.927, 1.523, 11.445], [6.142, 8.547, 12.407], [4.932, 5.23, 7.864], [3.539, 5.602, 5.642], [1.714, 9.061, 10.727], [1.59, 2.658, 12.78], [0.9, 5.006, 5.344], [5.274, 9.525, 10.132], [0.515, 8.852, 9.648], [7.622, 8.166, 10.162], [0.758, 7.526, 18.089], [4.967, 3.49, 5.95], [1.839, 7.519, 5.855], [5.106, 7.67, 14.523], [8.409, 1.913, 5.827], [7.998, 6.759, 7.702], [3.024, 1.074, 8.188], [6.157, 5.725, 22.177], [7.269, 3.975, 21.886], [1.652, 2.089, 18.428], [9.99, 0.473, 21.689], [0.739, 5.713, 20.009], [7.599, 2.226, 23.7], [1.093, 8.396, 14.007], [4.79, 2.222, 23.652], [9.989, 3.968, 21.684], [3.493, 0.472, 23.275], [7.489, 1.888, 16.163], [2.021, 0.472, 21.883], [7.27, 0.477, 21.887], [4.03, 3.911, 16.127], [0.905, 2.222, 22.166], [0.338, 2.348, 16.816], [0.907, 9.222, 22.168], [2.348, 9.223, 23.698], [2.348, 2.225, 23.691], [8.745, 3.972, 23.273], [0.907, 5.721, 22.166], [6.957, 2.318, 18.162], [2.662, 3.819, 17.858], [8.696, 7.318, 18.009], [6.158, 9.226, 22.175], [4.634, 10.264, 14.034], [1.782, 9.328, 18.302], [5.851, 9.132, 20.092], [4.741, 0.475, 21.692], [4.808, 7.493, 19.618], [7.31, 5.957, 18.293], [8.744, 0.475, 23.275], [7.601, 5.723, 23.702], [1.913, 5.801, 18.196], [10.042, 2.223, 23.645], [4.791, 5.724, 23.651], [2.019, 7.472, 21.884], [6.154, 2.226, 22.176], [5.938, 2.298, 19.964], [2.81, 0.564, 17.937], [3.493, 7.471, 23.276], [3.491, 3.972, 23.275], [0.508, 4.096, 15.874], [9.988, 7.471, 21.685], [4.791, 9.222, 23.648], [2.293, 3.408, 15.235], [2.348, 5.722, 23.697], [8.483, 1.12, 18.692], [5.306, 3.618, 17.79], [8.747, 7.473, 23.276], [7.601, 9.229, 23.702], [0.367, 2.383, 19.949], [4.347, 3.91, 19.588], [8.09, 3.975, 18.456], [4.74, 7.473, 21.692], [10.043, 5.72, 23.641], [4.74, 3.973, 21.693], [2.02, 3.974, 21.88], [10.043, 9.218, 23.644], [1.202, 6.031, 15.942], [5.982, 5.698, 19.932], [8.708, 9.094, 19.833], [2.302, 8.689, 16.435], [5.985, 0.687, 15.661], [8.693, 5.93, 19.977], [7.269, 7.476, 21.892], [8.658, 5.561, 13.585], [9.78, 4.255, 19.619], [0.663, 9.212, 20.082], [5.7, 0.641, 17.571], [8.358, 7.368, 14.313], [3.353, 8.818, 19.33], [7.442, 9.784, 15.272], [9.779, 8.881, 15.959], [3.722, 5.928, 16.89], [3.207, 2.308, 19.835], [9.717, 7.488, 19.515], [1.353, 0.171, 12.57], [0.207, 4.645, 17.856], [9.468, 0.709, 16.48], [4.719, 5.077, 14.705], [0.93, 7.83, 15.778], [4.53, 10.874, 19.466], [5.136, 5.818, 12.66], [5.265, 6.577, 16.078], [0.834, 0.42, 15.002], [9.624, 10.569, 19.784], [6.765, 5.62, 16.33], [2.679, 1.474, 14.244], [0.268, 10.722, 18.211], [7.02, 5.042, 12.84], [5.739, 7.354, 17.795], [9.468, 4.205, 14.743], [4.612, 2.126, 15.296]]}, "notes_on_the_results": {"known_limit": "Where our DFT code holds a lanthanide's 4f shell in the core, it uses pslibrary's PAW files with an added f projector. That projector was set by agreement with VASP, so a repeat in VASP isn't wholly independent. "}, "run_times": ["melt and quench of 2 cells with the learned potential PET-MAD, 64 runs (166 atoms): 2,041 to 7,983 s each on 4 vCPUs (AMD EPYC, Intel Xeon).", "r²SCAN relaxation in our DFT code, 128 runs (166 atoms): 125 to 1,268 s each on 16 vCPUs (AMD EPYC, Intel Xeon).", "HSE06 single point in our DFT code, 4 runs (166 atoms): 578 to 921 s each on 16 vCPUs (AMD EPYC, Intel Xeon)."]}